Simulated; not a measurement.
{"formula": "VCrCo", "space_group": "P4/nmm", "property": "relaxed structure and formation energy", "method": {"name": "r²SCAN", "program": "dft", "known_error": "On magnetic metals in our tests, it missed measured formation enthalpies by 0.08 eV per atom and volumes by 2% on average. Its competing phases and elements may have used any of our builds. Put on one zero, their energies agreed within 0.13 meV per atom in nine of ten, but about one magnetic run in fifty ended in another state."}, "notes": ["A learned potential took the relaxation's first steps, and DFT finished it. No distortion of lower symmetry was looked for, except any that an order of spins or orbitals brings, so the crystal may be unstable against one.", "The hull is built from a list of measured and predicted phases of these elements, in the same method. Most of those were relaxed by a learned potential and then loosely by DFT, which in a few left the potential's cell as it was.", "In our tests the cohesive energies of 22 transition metals missed by 0.4 eV per atom on average, and a compound carries its elements' errors in proportion.", "The states at the Fermi level are averaged over about 0.1 eV.", "The formation energy is relative to bcc V, antiferromagnetic bcc Cr and ferromagnetic fcc Co (lower in r²SCAN than its usual form).", "r²SCAN puts the magnetic metals Cr, Fe and Co too low in energy beside many of their compounds, so one that has been made can seem unstable, most of all where that element is among its competing phases. In our tests, the formation energies of CoSb, Co₂P, Zr₂Co, HfCo₂, FeGe, FeSi and Cr₃Si lay about 0.1 to 0.2 eV per atom above measured ones, but those of Pt's alloys with Cr or Fe (CrPt₃, FePt, FePt₃ and Fe₃Pt) lay about as far below.", "r²SCAN can give a metal moments that are too large, or that the real one lacks, and can choose the wrong order."], "structure": {"origin_choice": 2, "cell": {"a": 2.912, "c": 8.61}, "sites": [["V", "2c", 0.25, 0.25, 0.2402], ["Cr", "2c", 0.25, 0.25, 0.5836], ["Co", "2c", 0.25, 0.25, 0.9156]], "relaxed_in": "r²SCAN", "before_relaxation": {"source": "a calculated one from the Alexandria database", "space_group": "P4/nmm", "origin_choice": 2, "cell": {"a": 2.886, "c": 8.532}, "sites": [["V", "2c", 0.25, 0.25, 0.2412], ["Cr", "2c", 0.25, 0.25, 0.5794], ["Co", "2c", 0.25, 0.25, 0.9089]]}}, "values": {"formation_energy_eV_per_atom": -0.032, "energy_above_hull_meV_per_atom": 71, "cohesive_energy_eV_per_atom": 4.33, "band_gap_eV": 0.0, "states_at_fermi_level_per_eV_per_atom": 0.74, "unenhanced_sommerfeld_coefficient_mJ_per_K2_per_mol_of_atoms": 1.73, "density_g_per_cm3": 7.37, "volume_Å3_per_atom": 12.17, "magnetic_order": "antiferromagnetic", "kind_of_order_is_decided_in_this_method": true, "net_moment_μB_per_formula_unit": 0.0, "dimensions_of_bonding": 3, "is_polar": false, "nearest_neighbours_Å": {"V–Co": 2.46, "Cr–Cr": 2.51}, "neighbours": {"V": "5 Co (4 at 2.46 and 1 at 2.79 Å), 5 Cr (4 at 2.56 and 1 at 2.96 Å) and 4 V at 2.91 Å", "Cr": "8 Cr (4 at 2.51 and 4 at 2.91 Å), 5 V (4 at 2.56 and 1 at 2.96 Å) and 1 Co at 2.86 Å", "Co": "5 V (4 at 2.46 and 1 at 2.79 Å), 8 Co (4 at 2.52 and 4 at 2.91 Å) and 1 Cr at 2.86 Å"}, "lowest_mixture_of_other_formulas": [{"formula": "VCo", "space_group": "Pm-3m", "share_of_atoms": 0.667, "formation_energy_eV_per_atom": -0.155, "structure_is_from": "the Materials Project"}, {"formula": "Cr", "share_of_atoms": 0.333}], "energy_above_that_mixture_meV_per_atom": 71}, "notes_on_the_results": {"notes": ["Another structure of this formula, one from the Materials Project in space group Amm2, lies 160 meV per atom above the crystal."]}, "run_times": {"relaxation_and_ground_state": ["The learned potential PET-OMat, first guess at the structure, which DFT may not use (6 atoms): 9 s on 4 vCPUs (AMD EPYC).", "r²SCAN single point, 24 runs: from 5 s (6 atoms, 128 k-points, spin-polarised) to 32 s (6 atoms, 1,152 k-points, spin-polarised) on 4 vCPUs, summing to 5.9 min.", "r²SCAN single point, 8 runs (12 atoms, spin-polarised): from 10 s (294 k-points, light settings) to 15 s (300 k-points, light settings) on 16 vCPUs (AMD EPYC), summing to 1.7 min.", "r²SCAN relaxation, 3 runs (6 atoms, 486 k-points, spin-polarised, 7 steps): 23 to 35 s each on 4 vCPUs (AMD EPYC), summing to 85 s.", "r²SCAN relaxation, 3 runs (spin-polarised): from 16 s (6 atoms, 486 k-points, 9 steps) to 19 s (12 atoms, 294 k-points, 7 steps) on 16 vCPUs (AMD EPYC), summing to 52 s.", "r²SCAN single point, 2 runs (6 atoms, spin-polarised, light settings): 17 s (588 k-points) and 27 s (486 k-points) on 4 vCPUs (AMD EPYC).", "r²SCAN single point with band energies (12 atoms, 576 k-points, bands at 169 k-points, spin-polarised): 19 s on 16 vCPUs (AMD EPYC).", "Together these used 79 vCPU-minutes."]}}